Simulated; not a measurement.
{"formula": "Cu2TiF8", "space_group": "C2/m", "property": "band gap and magnetic moments under pressure", "method": {"name": "r²SCAN+rVV10, from cells of slightly less and more volume with the shape and atoms relaxed, at 0 K", "program": "dft", "known_error": "In our tests of r²SCAN on nine mostly stiff crystals without moments, the gap's dE/d ln V was on average 1.0 eV from the measured one and its dE/dP 7 meV per GPa, though a soft crystal's error per GPa can be many times that, and those tests say nothing of a magnet's slopes."}, "notes": ["Its molecules, chains or layers are only weakly bound to one another, so the modulus, and any slope per GPa, is rough.", "The remaining notes are on the crystal's structure and ground state.", "Without a U, the gap in r²SCAN+rVV10 of a compound with moments on an open d shell can be several times too narrow.", "r²SCAN+rVV10 can choose the wrong magnetic order, or give one to a crystal that really has none."], "caution": "Some of these results are doubtful; see the notes after them.", "values": {"gap_slope_with_pressure_meV_per_GPa": -51.6, "gap_slope_with_log_volume_eV": 2.08, "least_direct_gap_slope_with_log_volume_eV": 2.2, "log_moment_slope_with_log_volume": 0.11, "hydrostatic_bulk_modulus_GPa": 40.3}, "structure": {"cell": {"a": 7.922, "b": 7.085, "c": 4.765, "beta": 102.99}, "sites": [["Cu", "4i", 0.3236, 0, 0.5292], ["Ti", "2a", 0, 0, 0], ["F", "4i", 0.171, 0, 0.784], ["F", "4i", 0.4438, 0, 0.2396], ["F", "8j", 0.1289, 0.1764, 0.2533]], "relaxed_in": "r²SCAN+rVV10", "starting_structure": "a calculated one from the Alexandria database"}, "ground_state": {"method": "r²SCAN+rVV10", "program": "dft", "energy_above_hull_meV_per_atom": 85, "band_gap_eV": 1.72, "magnetic_order": "antiferromagnetic"}, "notes_on_the_results": {"notes": ["With 2% less and more volume (steps of 0.02 in ln V), and the shape and atoms relaxed, in the same magnetic order, the pressure changes by +0.89 and −0.72 GPa, which is a bulk modulus of 40.3 GPa. Each 1% of volume changes a by −0.13%, b by 0.78% and c by 0.31%, and the angles too.", "The r²SCAN+rVV10 gap changes by −46 meV when squeezed and by +38 meV when stretched, so dE/d ln V is 2.08 eV and dE/dP is −51.6 meV per GPa.", "The least direct gap changes by −46 meV when squeezed and by +42 meV when stretched, so its dE/d ln V is 2.20 eV and its dE/dP is −54.7 meV per GPa.", "The integral of the spin density's size, which is 0.19 μB per atom, changes by −0.23% when squeezed and by +0.21% when stretched, so d ln m/d ln V is 0.11.", "Its elastic constants didn't settle whether the structure is mechanically stable, and these results are for it with its symmetry kept."]}, "run_times": {"this_property": ["r²SCAN+rVV10 relaxation in a fixed cell, 7 runs (22 atoms, 147 k-points, spin-polarised): from 27 s (4 steps) to 83 s (1 step) on 16 vCPUs, summing to 5.3 min.", "r²SCAN+rVV10 single point with band energies, 3 runs (22 atoms, 147 k-points, bands at 55 k-points, spin-polarised): 13 to 82 s each on 16 vCPUs, summing to 2.3 min.", "Together these used 2.0 vCPU-hours."]}}